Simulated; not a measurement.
{"formula": "Am2Ti2O5S2", "space_group": "I4/mmm", "property": "optical response and colour of a metal", "method": {"name": "r²SCAN", "program": "dft", "known_error": "In our tests on 21 metals, its reflectance near 633 nm missed the measured one by 4 percentage points in the median, but by 19 to 28 in copper, TiN and AuAl₂, and in an earlier test by 38 in VN."}, "notes": ["The spectrum is that of independent particles, without local fields or spin–orbit coupling. The free electrons' damping isn't calculated, but taken as 0.1 eV. The transitions between bands are smeared by 0.1 eV, and their lifetimes, which would smooth peaks and dips, are left out.", "A reflectance is a flat surface's at normal incidence, and the colour is that of its mirror reflection in daylight. They and ε are means over polarisations. The film is free-standing and has that mean ε, and the sunlight is AM1.5G. The sphere is far smaller than the wavelength, and a value for a range is a mean over photon energy.", "These are the figures of the magnetic order that is given, and can change much with that order. The plasma energy and colour can be far off if the moments are false. Correlation, which makes the electrons of a narrow f band heavier, is left out, so the real plasma energies are probably lower. r²SCAN misplaces the f levels of Am, so the transitions from or to them are unreliable.", "The remaining notes are on the crystal's structure and ground state.", "Nearly all the compounds of Am from which the hull is built are copies of like elements' compounds, so a missing competing phase is likelier than usual.", "A partly filled 5f shell has several states in r²SCAN, and a calculation can end in one that is up to 0.1 eV per atom above the lowest, with another gap and another ranking of the magnetic orders. In our tests against measurement, r²SCAN bound trivalent americium too weakly, by about 0.8 eV for each Am atom, and tetravalent by 0.4. So it can make americium divalent where it really isn't.", "The ground state's moments on americium are the spins alone, without the orbital moments that spin–orbit coupling brings. In trivalent americium, the usual kind, the orbital moment cancels the spin, so americium may really have no moment.", "r²SCAN puts the filled 5f levels of americium too high and the empty ones too low, which can close a gap, and then makes its magnetic order unreliable.", "Without a U, r²SCAN can turn an insulating oxide or halide with moments into a metal.", "r²SCAN can give a metal moments that are too large, or that the real one lacks, and can choose the wrong order."], "caution": "Some of these results are doubtful; see the notes after them.", "values": {"unscreened_plasma_energy_of_free_electrons_eV": null, "polarisation_of_plasmon_and_onset": "none, as they are those of the mean ε", "lowest_plasmon_eV": null, "interband_onset_eV": null, "reflectance_percent": {"450 nm": 21, "550 nm": 22, "633 nm": 19, "650 nm": 19}, "permittivity_at_633_nm": {"ε1": 6.5, "ε2": 1.2}, "interband_ε2": {"0.5 eV": 11, "0.75 eV": 9.0, "1 eV": 2.0, "1.25 eV": 1.4, "1.5 eV": 2.6, "2 eV": 1.3, "3 eV": 1.9, "5 eV": 7.8}, "colour_CIELAB": {"L*": 53, "a*": -2, "b*": 1, "C*": 2}, "sunlight_absorbed_by_an_opaque_piece_percent": 78, "daylight_through_a_10_nm_film_percent": 74, "width_of_hyperbolic_range_eV": 0.0, "absorption_of_a_small_sphere_in_water_um2_per_um3": {"400 to 700 nm": 4.4, "700 to 1350 nm": 4.7}, "mean_interband_ε2_from_800_to_2500_nm": 5.0}, "structure": {"cell": {"a": 3.826, "c": 23.062}, "sites": [["Am", "4e", 0, 0, 0.3343], ["Ti", "4e", 0, 0, 0.0779], ["O", "2a", 0, 0, 0], ["O", "8g", 0, 0.5, 0.097], ["S", "4e", 0, 0, 0.2037]], "relaxed_in": "r²SCAN", "starting_structure": "a calculated one, made by putting other elements into a structure from the Materials Project or the Crystallography Open Database, with its cell estimated from like compounds, by learned potentials and a fit to DFT's volumes"}, "ground_state": {"method": "r²SCAN", "program": "dft", "energy_above_hull_meV_per_atom": 0, "magnetic_order": "ferromagnetic", "kind_of_order_is_decided_in_this_method": false}, "notes_on_the_results": {"notes": ["In this method it is a semimetal, whose few free carriers depend on how the Fermi level is smeared. Their plasma energy comes out about 0.8 eV (1.0 across c and 0.0 along c), which is too rough to count as a value, and the plasmon gets none either.", "Up to 8 eV, the mean ε₂ of the transitions between bands has local peaks of 12 at 0.6 eV, 2.6 at 1.5 eV, 2.5 at 2.4 eV and 8.2 at 5.2 eV. It is already over 1 at 0.3 eV, the lowest energy that is looked at, so no onset is given.", "At 633 nm, depending on the polarisation, it reflects 17% across c and 23% along c, a contrast of 6 points.", "Between 0.5 and 5 eV, a small sphere of it in water absorbs with its most prominent peak at 0.93 eV, where its cross-section for each volume is 12 μm² per μm³ and ε is −0.98 + 4.2i for the polarisation that absorbs most. By 5 eV that cross-section has risen further, to 28. The sphere's plasmon needs ε₁ near −3.5 and a small ε₂.", "From 0.71 eV to 0.97 eV, ε₁ is negative for one polarisation and positive for another. But to count as hyperbolic it has to be larger in size than ε₂ in both, and no such range is 0.05 eV wide. Within that stretch it comes nearest at 0.88 eV, where ε is −1.8 + 6.0i across c and 6.1 + 1.7i along c.", "The remaining notes are on the crystal's structure and ground state.", "The magnetic order is undecided, since the lowest states are too close to rank with confidence.", "Spin–orbit coupling takes the ground state's density of states at the Fermi level from 0.06 to 0.08 per eV per atom."]}, "run_times": {"this_property": ["r²SCAN single point with independent-particle optics (11 atoms, 784 k-points, 86 empty bands, k·p interpolation between the k-points, spin-polarised): 23 min on 16 vCPUs (Intel Xeon)."]}}